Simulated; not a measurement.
{"formula": "KNaFeO3", "space_group": "C2/c", "property": "relaxed structure and formation energy", "method": {"name": "r²SCAN+U (U = 2.5 eV on Fe)", "program": "dft", "known_error": "On oxides and halides with a U in our tests, it missed measured formation enthalpies by 0.03 eV per atom and volumes by 1% on average. Its competing phases and elements may have used any of our builds. Put on one zero, their energies agreed within 0.13 meV per atom in nine of ten, but about one magnetic run in fifty ended in another state."}, "notes": ["A learned potential took the relaxation's first steps, and DFT finished it. No distortion of lower symmetry was looked for, except any that an order of spins or orbitals brings, so the crystal may be unstable against one.", "The hull is built from a list of measured and predicted phases of these elements, in the same method. Most of those were relaxed by a learned potential and then loosely by DFT, which in a few left the potential's cell as it was.", "The energies of the metals with a U, and of O₂, F₂ and Cl₂, each have a shift that is fitted to measured formation enthalpies.", "A label such as O1 counts that element's sites, in the structure's order.", "The formation energy is relative to bcc K, bcc Na, Fe's fitted energy and O₂'s fitted energy.", "Our list of phases has no other structure of this formula, so none was compared.", "In our tests on oxides, the gap in r²SCAN with a U missed measured ones by 0.5 eV on average, and was about as often too wide as too narrow.", "r²SCAN+U can choose the wrong magnetic order, or give one to a crystal that really has none."], "caution": "Some of these results are doubtful; see the notes after them.", "structure": {"cell": {"a": 5.597, "b": 11.121, "c": 5.267, "beta": 98.49}, "sites": [["K", "4e", 0, 0.2438, 0.25], ["Na", "4e", 0, 0.919, 0.25], ["Fe", "4e", 0, 0.5558, 0.25], ["O", "4e", 0, 0.7142, 0.25], ["O", "8f", 0.2101, 0.4605, 0.51]], "relaxed_in": "r²SCAN+U (U = 2.5 eV on Fe)", "before_relaxation": {"source": "a calculated one from the Alexandria database", "space_group": "C2/c", "cell": {"a": 5.719, "b": 11.301, "c": 5.374, "beta": 98.22}, "sites": [["K", "4e", 0, 0.2454, 0.25], ["Na", "4e", 0, 0.9196, 0.25], ["Fe", "4e", 0, 0.5552, 0.25], ["O", "4e", 0, 0.7136, 0.25], ["O", "8f", 0.2108, 0.4622, 0.5078]]}}, "values": {"formation_energy_eV_per_atom": -1.649, "energy_above_hull_meV_per_atom": 0, "band_gap_eV": 1.25, "gap_is_direct": false, "least_direct_gap_eV": 1.29, "density_g_per_cm3": 3.4, "volume_Å3_per_atom": 13.51, "magnetic_order": "antiferromagnetic", "kind_of_order_is_decided_in_this_method": true, "net_moment_μB_per_formula_unit": 0.0, "dimensions_of_bonding": 3, "is_polar": false, "nearest_neighbours_Å": {"Fe–O": 1.76, "Na–O": 2.28, "K–O": 2.67}, "neighbours": {"K": "8 O at 2.67 to 2.96 Å [distorted KO₈ cube]", "Na": "5 O (1 at 2.28, 2 at 2.32 and 2 at 2.33 Å) [distorted NaO₅ trigonal bipyramid]", "Fe": "5 O (1 at 1.76, 2 at 1.86 and 2 at 1.98 Å) [FeO₅ trigonal bipyramid]", "O1": "1 Fe at 1.76 Å, 1 Na at 2.28 Å and 4 K (2 at 2.67 and 2 at 2.82 Å)", "O2": "2 Fe at 1.86 and 1.98 Å (99° apart), 2 Na at 2.32 and 2.33 Å and 2 K at 2.93 and 2.96 Å"}, "shortest_distances_of_other_pairs_Å": {"Fe–Fe": 2.91, "Na–Fe": 3.19, "Na–Na": 3.19, "K–Na": 3.2, "K–Fe": 3.45, "K–K": 3.55}, "lowest_mixture_of_other_formulas": [{"formula": "KFeO2", "space_group": "Pbca", "share_of_atoms": 0.333, "formation_energy_eV_per_atom": -1.802, "structure_is_from": "the Materials Project"}, {"formula": "Na2FeO3", "space_group": "C2/c", "share_of_atoms": 0.333, "formation_energy_eV_per_atom": -1.655, "structure_is_from": "our own calculations"}, {"formula": "KNa2FeO3", "space_group": "Pnma", "share_of_atoms": 0.194, "formation_energy_eV_per_atom": -1.699, "structure_is_from": "the Materials Project"}, {"formula": "K4(O2)3", "space_group": "R3c", "share_of_atoms": 0.139, "formation_energy_eV_per_atom": -1.132, "structure_is_by_analogy": true}], "energy_above_that_mixture_meV_per_atom": -9}, "notes_on_the_results": {"notes": ["Through its 5 O, Na shares edges with 2 Na and 2 Fe, and corners with 5 Fe. Through its 5 O, Fe shares edges with 2 Na and 2 Fe, and corners with 5 Na. That count leaves out K.", "The relaxed crystal is itself among the listed phases, one from Alexandria.", "Occupations of the d shells' natural orbitals, out of 1 for each spin, with U = 2.5 eV on Fe: Fe, majority 1.00, 0.99 × 3, 0.68 and minority 0.38, 0.27, 0.25, 0.21, 0.13.", "The electrons with a U may settle in several states, and this is the lowest that a search found in this cell.", "The band gap is indirect, from the zone-boundary point k = (0, 0, 0.5) to a point near k = (0.49, 0, −0.49). The least direct gap lies at the zone-boundary point k = (0.5, 0.5, −0.5). Here k is in the reciprocal axes of the conventional cell."]}, "run_times": {"relaxation_and_ground_state": ["The learned potential PET-OMat, first guess at the structure, which DFT may not use (12 atoms): 9 s on 4 vCPUs (Intel Xeon).", "r²SCAN+U single point, 10 runs: from 9 s (12 atoms, 64 k-points, light settings) to 27 s (12 atoms, 64 k-points, spin-polarised, light settings) on 4 vCPUs (Intel Xeon), summing to 2.8 min.", "r²SCAN+U single point, 8 runs (spin-polarised): from 6 s to 26 s (both of those: 24 atoms, 32 k-points, light settings) on 16 vCPUs, summing to 1.8 min.", "r²SCAN+U search for the lowest filling of the orbitals, 2 runs (12 atoms, 3×3×3 k-mesh, spin-polarised, light settings): 11 to 43 s each on 4 vCPUs (Intel Xeon).", "r²SCAN+U relaxation, 2 runs (12 atoms, 64 k-points, spin-polarised): 12 s (6 steps) and 24 s (7 steps) on 16 vCPUs.", "r²SCAN+U relaxation (12 atoms, 64 k-points, 8 steps): 21 s on 4 vCPUs (Intel Xeon).", "r²SCAN+U single point with band energies, 3 runs (12 atoms, 256 k-points, spin-polarised): from 25 s (bands at 35 k-points) to 47 s (bands at 15 k-points) on 16 vCPUs (Intel Xeon), summing to 1.7 min.", "Together these used 83 vCPU-minutes."]}}